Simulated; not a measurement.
{"formula": "Cs2PbMnBr6", "space_group": "P-3m1", "property": "effective masses", "method": {"name": "r²SCAN+U+rVV10 without spin–orbit coupling or phonons, as the bare bands' conductivity masses, averaged over each edge's carriers at 300 K", "program": "The DFT code and BoltzTraP2 26.3.1", "known_error": "We have no test on magnets, whose masses depend strongly on the functional and the U."}, "notes": ["A carrier's mass is the harmonic mean over directions.", "The distance to the next band is the least at one k-point, among the states within 0.1 eV of the edge.", "The masses are averaged over magnetic domains.", "Spin–orbit coupling on its heavy atoms can change the masses markedly.", "The moments are held in their order, which a real crystal may have lost at 300 K. Another order, even of nearly the same energy, can halve or double a heavy mass.", "These masses can depend strongly on the U, and with the same U two codes differed by a quarter in one of our tests. Real carriers in such a crystal may hop as small polarons, which are left out.", "The remaining notes are on the crystal's structure and ground state.", "In our tests on five chlorides and bromides, the gap in r²SCAN with a U was up to 1.5 eV too narrow.", "With spin–orbit coupling a gap in r²SCAN+U+rVV10 is usually too narrow, so it needn't be nearer the real one than the gap without.", "r²SCAN+U+rVV10 can choose the wrong magnetic order, or give one to a crystal that really has none."], "values": {"electron_mass_mₑ": 1.4, "electron_masses_by_direction_mₑ": {"in the ab plane": 1.1, "along c": 2.4}, "electron_density_of_states_mass_mₑ": 1.2, "effective_density_of_conduction_states_at_300_K_per_cm3": 3.4e+19, "distance_to_the_next_conduction_band_of_its_spin_eV": 0.12, "hole_mass_mₑ": 2.3, "hole_masses_by_direction_mₑ": {"in the ab plane": 2.1, "along c": 2.9}, "hole_density_of_states_mass_mₑ": 4.3, "effective_density_of_valence_states_at_300_K_per_cm3": 2.2e+20, "distance_to_the_next_valence_band_of_its_spin_eV": 0.01}, "structure": {"cell": {"a": 7.679, "c": 7.043}, "sites": [["Cs", "2d", "1/3", "2/3", 0.2754], ["Pb", "1a", 0, 0, 0], ["Mn", "1b", 0, 0, 0.5], ["Br", "6i", 0.1682, 0.8318, 0.72]], "relaxed_in": "r²SCAN+U+rVV10 (U = 1.7 eV on Mn)", "starting_structure": "a calculated one from the Alexandria database"}, "ground_state": {"method": "r²SCAN+U+rVV10", "program": "dft", "energy_above_hull_meV_per_atom": 36, "magnetic_order": "antiferromagnetic"}, "notes_on_the_results": {"notes": ["The magnetic cell is twice as large as the crystal's primitive cell. That folds the bands, so the next band can be the same one, brought from another wavevector.", "The remaining notes are on the crystal's structure and ground state.", "The spins lie 7.0 Å or more apart and hardly couple, so they would be paramagnetic at all but the lowest temperatures."]}, "run_times": {"this_property": ["r²SCAN+U+rVV10 single point with band energies, 5 runs (20 atoms, 72 k-points, spin-polarised): from 27 s (bands at 32 k-points) to 2.9 min (bands at 320 k-points) on 16 vCPUs, summing to 8.4 min.", "BoltzTraP2, band interpolation and Boltzmann transport (20 atoms, 16 bands, 481 irreducible k-points): 4 s on 4 vCPUs (AMD EPYC).", "Together these used 2.2 vCPU-hours."]}}